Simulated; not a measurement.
{"formula": "Ba2Ag5Al5", "space_group": "Pmmm", "property": "relaxed structure and formation energy", "method": {"name": "r²SCAN", "program": "dft", "known_error": "On alloys and other crystals with few anions or none in our tests, it missed measured formation enthalpies by 0.05 eV per atom and volumes by 1.5% on average. Its competing phases and elements may have used any of our builds. Put on one zero, their energies agreed within 0.13 meV per atom in nine of ten, but about one magnetic run in fifty ended in another state."}, "notes": ["A learned potential took the relaxation's first steps, and DFT finished it. No distortion of lower symmetry was looked for, except any that an order of spins or orbitals brings, so the crystal may be unstable against one.", "The hull is built from a list of measured and predicted phases of these elements, in the same method. Most of those were relaxed by a learned potential and then loosely by DFT, which in a few left the potential's cell as it was.", "In our tests the cohesive energies of 22 transition metals missed by 0.4 eV per atom on average, and a compound carries its elements' errors in proportion.", "The states at the Fermi level are averaged over about 0.1 eV.", "A label such as Ba1 counts that element's sites, in the structure's order.", "The formation energy is relative to bcc Ba, fcc Ag and fcc Al."], "values": {"formation_energy_eV_per_atom": -0.245, "energy_above_hull_meV_per_atom": 61, "cohesive_energy_eV_per_atom": 3.28, "band_gap_eV": 0.0, "states_at_fermi_level_per_eV_per_atom": 0.41, "unenhanced_sommerfeld_coefficient_mJ_per_K2_per_mol_of_atoms": 0.96, "density_g_per_cm3": 6.05, "volume_Å3_per_atom": 21.71, "magnetic_order": "none", "dimensions_of_bonding": 3, "is_polar": false, "nearest_neighbours_Å": {"Ag–Al": 2.75, "Ag–Ag": 2.93, "Ba–Ag": 3.25}, "neighbours": {"Ba1": "6 Ag (2 at 3.25 and 4 at 3.33 Å) and 12 Al (4 at 3.61 and 8 at 3.69 Å)", "Ba2": "10 Ag (2 at 3.36, 4 at 3.39 and 4 at 3.61 Å) and 8 Al at 3.70 Å", "Ag1": "4 Ag at 2.93 Å, 4 Al at 2.94 Å and 4 Ba at 3.61 Å [distorted icosahedron]", "Ag2": "4 Al at 2.75 Å, 4 Ag (2 at 2.93 and 2 at 3.18 Å) and 3 Ba (1 at 3.25 and 2 at 3.39 Å)", "Ag3": "6 Al (4 at 2.77 and 2 at 2.86 Å), 3 Ag (2 at 3.18 and 1 at 3.53 Å) and 3 Ba (2 at 3.33 and 1 at 3.36 Å)", "Al1": "4 Ag at 2.86 Å, 4 Al at 2.91 Å and 4 Ba at 3.61 Å [distorted icosahedron]", "Al2": "5 Ag (2 at 2.75, 2 at 2.77 and 1 at 2.94 Å), 3 Al (1 at 2.80, 1 at 2.84 and 1 at 2.91 Å) and 4 Ba (2 at 3.69 and 2 at 3.70 Å) [icosahedron]"}, "lowest_mixture_of_other_formulas": [{"formula": "BaAg3Al2", "space_group": "Cmcm", "share_of_atoms": 0.778, "formation_energy_eV_per_atom": -0.292, "structure_is_from": "OQMD"}, {"formula": "BaAl4", "space_group": "I4/mmm", "share_of_atoms": 0.139, "formation_energy_eV_per_atom": -0.28, "structure_is_from": "the Materials Project"}, {"formula": "BaAg3Al5", "space_group": "Cmcm", "share_of_atoms": 0.083, "formation_energy_eV_per_atom": -0.195, "structure_is_from": "Alexandria"}], "energy_above_that_mixture_meV_per_atom": 37}, "structure": {"cell": {"a": 4.504, "b": 5.639, "c": 10.256}, "sites": [["Ba", "1a", 0, 0, 0], ["Ba", "1g", 0, 0.5, 0.5], ["Ag", "1d", 0.5, 0, 0.5], ["Ag", "2q", 0, 0, 0.3165], ["Ag", "2r", 0, 0.5, 0.1722], ["Al", "1f", 0.5, 0.5, 0], ["Al", "4v", 0.5, 0.2514, 0.2486]], "relaxed_in": "r²SCAN", "before_relaxation": {"source": "a calculated one from the Alexandria database", "space_group": "Pmmm", "cell": {"a": 4.489, "b": 5.733, "c": 10.354}, "sites": [["Ba", "1a", 0, 0, 0], ["Ba", "1g", 0, 0.5, 0.5], ["Ag", "1d", 0.5, 0, 0.5], ["Ag", "2q", 0, 0, 0.3195], ["Ag", "2r", 0, 0.5, 0.173], ["Al", "1f", 0.5, 0.5, 0], ["Al", "4v", 0.5, 0.2515, 0.2458]]}}, "notes_on_the_results": {"notes": ["The crystal lies 61 meV per atom above another structure of this formula, one from the Materials Project in space group Amm2. That structure has a formation energy of −0.306 eV per atom and 22.1 Å³ per atom, and is listed with 12 atoms in its primitive cell. On its own mesh of k-points, that structure's gap is zero in r²SCAN.", "The relaxed crystal is itself among the listed phases, one built by analogy with a form of Sr₂Ag₅Al₅.", "No lower state came from starting with parallel spins."]}, "run_times": {"relaxation_and_ground_state": ["The learned potential PET-MAD, first guess at the structure, which DFT may not use (12 atoms): 11 s on 4 vCPUs (Intel Xeon).", "r²SCAN single point, 4 runs (12 atoms): from 15 s (140 k-points, light settings) to 21 s (140 k-points, spin-polarised, light settings) on 4 vCPUs (Intel Xeon), summing to 75 s.", "r²SCAN single point (12 atoms, 360 k-points): 10 s on 16 vCPUs (Intel Xeon).", "r²SCAN relaxation (12 atoms, 150 k-points, 5 steps): 9 s on 16 vCPUs (Intel Xeon).", "r²SCAN single point with band energies (12 atoms, 168 k-points, bands at 177 k-points): 13 s on 16 vCPUs (Intel Xeon).", "Together these used 14 vCPU-minutes."]}}